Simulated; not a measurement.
{"formula": "RbNa2NpO5", "space_group": "Immm", "property": "elastic stiffness", "method": {"name": "r²SCAN, from the stresses under strains of about 1% with the atoms relaxed, at 0 K", "program": "dft", "known_error": "In our tests of r²SCAN on semiconductors and insulators without moments, the bulk modulus was typically 6% from the measured one (167 crystals), and the shear modulus 4%, mostly too high (57)."}, "notes": ["The constants are the independent ones, in Voigt's notation, with x along a and y in the plane of a and b.", "The values leave out spin–orbit coupling.", "The remaining notes are on the crystal's structure and ground state.", "Where empty 5f levels set the gap, that in r²SCAN can be far narrower than a hybrid functional's, and we haven't tested it against measurement.", "With spin–orbit coupling a gap in r²SCAN is usually too narrow, so it needn't be nearer the real one than the gap without."], "structure": {"cell": {"a": 4.369, "b": 6.09, "c": 10.736}, "sites": [["Rb", "2a", 0, 0, 0], ["Na", "4j", 0.5, 0, 0.275], ["Np", "2c", 0.5, 0.5, 0], ["O", "2d", 0.5, 0, 0.5], ["O", "8l", 0, 0.2206, 0.3705]], "relaxed_in": "r²SCAN", "starting_structure": "a calculated one from the Alexandria database"}, "values": {"bulk_modulus_GPa": null, "shear_modulus_GPa": null, "young_modulus_GPa": null, "poisson_ratio": null, "elastically_stable": false, "elastic_constants_GPa": {"C11": 136, "C12": 28.3, "C13": 40.3, "C22": 102, "C23": 33.5, "C33": 84.9, "C44": -27.8, "C55": 32.3, "C66": 22.7}, "density_g_per_cm3": 5.21}, "ground_state": {"method": "r²SCAN", "program": "dft", "energy_above_hull_meV_per_atom": 35, "magnetic_order": "none"}, "notes_on_the_results": {"notes": ["The crystal is mechanically unstable, and has no moduli: the strain ε₄ lowers its energy."]}, "run_times": {"this_property": ["r²SCAN relaxation in a fixed cell for the elastic constants, 6 runs (9 atoms, 120 k-points): from 18 s (5 steps) to 40 s (9 steps) on 16 vCPUs (Intel Xeon), summing to 2.7 min.", "r²SCAN relaxation in a fixed cell for the elastic constants (9 atoms, 120 k-points, 1 step): 20 s on 4 vCPUs (Intel Xeon).", "Together these used 44 vCPU-minutes."]}}